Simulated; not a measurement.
{"formula": "(N2H5)2(C2N8)", "space_group": "P-1", "property": "band gap", "method": {"name": "HSE06, without phonons or spin–orbit coupling, but for the values that name the coupling", "program": "dft", "known_error": "In our tests on crystals of molecules or rare-gas atoms, HSE06's gap was 2 to 4.6 eV narrower than our G₀W₀'s and 3.8 narrower than one measured band gap, though 0.3 above one edge of absorption."}, "notes": ["Coordinates of k are in the reciprocal axes of the conventional cell."], "values": {"band_gap_eV": 5.5, "gap_type": "direct", "valence_top_at": "zone-boundary point k = (0.5, 0, 0)", "conduction_bottom_at": "zone-boundary point k = (0.5, 0, 0)", "least_direct_gap_eV": 5.5, "band_gap_with_spin_orbit_eV": 5.49}, "structure": {"cell": {"a": 3.529, "b": 8.016, "c": 8.224, "alpha": 104.55, "beta": 104.62, "gamma": 101.96}, "sites": [["C", "2i", -0.0015, 0.423, 0.4312], ["H", "2i", 0.1735, 0.8069, 0.3768], ["H", "2i", 0.1598, 0.9587, 0.2663], ["H", "2i", 0.2154, 0.282, 0.9904], ["H", "2i", 0.2166, 0.415, 0.8623], ["H", "2i", 0.409, 0.7935, 0.2134], ["N", "2i", -0.013, 0.2608, 0.449], ["N", "2i", 0.0114, 0.4244, 0.2702], ["N", "2i", -0.0069, 0.1606, 0.2936], ["N", "2i", 0.0083, 0.2579, 0.1877], ["N", "2i", 0.1669, 0.8267, 0.2553], ["N", "2i", 0.2239, 0.2894, 0.8684]], "relaxed_in": "r²SCAN+rVV10", "starting_structure": "a calculated one from the Materials Cloud three-dimensional crystals database, as copied in the data set Massive Atomic Diversity"}, "ground_state": {"method": "r²SCAN+rVV10", "program": "dft", "energy_above_hull_meV_per_atom": 240, "band_gap_eV": 4.47, "magnetic_order": "none"}, "notes_on_the_results": {"notes": ["The gap with spin–orbit coupling is HSE06's, less the 0.01 eV that the coupling takes from the gap in r²SCAN on this structure."]}, "run_times": {"this_property": ["HSE06 single point with band energies (24 atoms, 30 k-points, bands at 9 k-points): 18 s on 16 vCPUs (Intel Xeon).", "r²SCAN single point (24 atoms, 48 k-points): 12 s on 4 vCPUs (Intel Xeon).", "r²SCAN single point (24 atoms, 180 k-points): 10 s on 16 vCPUs (Intel Xeon).", "r²SCAN single point with band energies, 3 runs (24 atoms, 48 k-points): from 6 s (bands at 45 k-points) to 10 s (bands at 53 k-points) on 16 vCPUs (Intel Xeon), summing to 23 s.", "r²SCAN+SOC single point with band energies (24 atoms, 48 k-points, with a search for the band edges over many further k-points): 23 s on 16 vCPUs (Intel Xeon).", "Together these used 21 vCPU-minutes.", "Of these, the runs added for a study of the band edges with spin–orbit coupling (methods run: r²SCAN, r²SCAN+SOC) used 16 vCPU-minutes.", "A calculation may also rest on runs that weren't added for it."]}}